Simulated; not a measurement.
{"formula": "Tl3LaSc2Te6", "space_group": "C2/m", "property": "relaxed structure and formation energy", "method": {"name": "r²SCAN+rVV10", "program": "our DFT code"}, "notes": ["A learned potential took the relaxation's first steps, and DFT finished it. No distortion of lower symmetry was looked for, except any that an order of spins or orbitals brings, so the crystal may be unstable against one.", "The values with spin–orbit coupling rest on a further run, with no atom moved. All the others leave it out. In our tests on six compounds, our DFT code and VASP differed by 0.01 eV per atom on average in the coupling's effect on the formation energy.", "The hull is built from a list of measured and predicted phases of these elements, in the same method. Most of those were relaxed by a learned potential and then loosely by DFT, which in a few left the potential's cell as it was.", "In our tests the cohesive energies of 22 transition metals missed by 0.4 eV per atom on average, and a compound carries its elements' errors in proportion.", "Without spin–orbit coupling, which lowers free atoms of Tl, Pb, Bi and Po, the cohesive energy is too high.", "A label such as Tl1 counts that element's sites, in the structure's order.", "Our list of phases has no other structure of this formula, so none was compared.", "Without spin–orbit coupling, a narrow gap in r²SCAN+rVV10 of a compound of Sb, Te, Hg or Tl can be too wide as well as too narrow.", "With spin–orbit coupling a gap in r²SCAN+rVV10 is usually too narrow, so it needn't be nearer the real one than the gap without."], "caution": "Some of these results are doubtful; see the notes after them.", "structure": {"cell": {"a": 7.577, "b": 13.078, "c": 8.418, "beta": 107.41}, "sites": [["Tl", "2a", 0, 0, 0], ["Tl", "4g", 0, 0.3424, 0], ["La", "2d", 0, 0.5, 0.5], ["Sc", "4h", 0, 0.1678, 0.5], ["Te", "4i", 0.211, 0, 0.7056], ["Te", "8j", 0.2499, 0.3215, 0.7138]], "relaxed_in": "r²SCAN+rVV10", "before_relaxation": {"source": "a calculated one from the Alexandria database", "space_group": "C2/m", "cell": {"a": 7.633, "b": 13.184, "c": 8.516, "beta": 107.38}, "sites": [["Tl", "2a", 0, 0, 0], ["Tl", "4g", 0, 0.3414, 0], ["La", "2d", 0, 0.5, 0.5], ["Sc", "4h", 0, 0.1677, 0.5], ["Te", "4i", 0.2111, 0, 0.7041], ["Te", "8j", 0.2488, 0.3217, 0.7109]]}}, "values": {"formation_energy_eV_per_atom": -1.144, "energy_above_hull_meV_per_atom": 15, "cohesive_energy_eV_per_atom": 4.04, "band_gap_eV": 0.55, "gap_is_direct": false, "least_direct_gap_eV": 0.93, "density_g_per_cm3": 6.71, "volume_Å3_per_atom": 33.17, "magnetic_order": "none", "formation_energy_with_spin_orbit_eV_per_atom": -1.106, "band_gap_with_spin_orbit_eV": 0.44, "least_direct_gap_with_spin_orbit_eV": 0.78, "dimensions_of_bonding": 3, "is_polar": false, "nearest_neighbours_Å": {"Sc–Te": 2.95, "La–Te": 3.17, "Tl–Te": 3.33}, "neighbours": {"Tl1": "6 Te (2 at 3.33 and 4 at 3.48 Å) [TlTe₆ octahedron, angles 77 to 103°]", "Tl2": "6 Te (2 at 3.36, 2 at 3.45 and 2 at 3.49 Å) [TlTe₆ octahedron, angles 76 to 107°]", "La": "6 Te (2 at 3.17 and 4 at 3.20 Å) [LaTe₆ octahedron, angles 85 to 95°]", "Sc": "6 Te (2 at 2.95, 2 at 2.97 and 2 at 2.98 Å) [ScTe₆ octahedron, angles 84 to 95°]", "Te1": "2 Sc at 2.95 Å, 1 La at 3.17 Å and 3 Tl (1 at 3.33 and 2 at 3.45 Å)", "Te2": "2 Sc at 2.97 and 2.98 Å, 1 La at 3.20 Å and 3 Tl (1 at 3.36, 1 at 3.48 and 1 at 3.49 Å)"}, "lowest_mixture_of_other_formulas": [{"formula": "TlScTe2", "space_group": "R-3m", "share_of_atoms": 0.667, "formation_energy_eV_per_atom": -1.079, "structure_is_from": "the Materials Project"}, {"formula": "TlLaTe2", "space_group": "R-3m", "share_of_atoms": 0.333, "formation_energy_eV_per_atom": -1.321, "structure_is_by_analogy": true}], "energy_above_that_mixture_meV_per_atom": 15}, "notes_on_the_results": {"notes": ["With a gap as narrow as this crystal's, r²SCAN+rVV10 can put the wrong valley lowest, as it does in Ge.", "Through its 6 Te, each Tl shares edges with 6 Tl, 2 La and 4 Sc, and corners with 2 La and 4 Sc. Through its 6 Te, La shares edges with 6 Tl and 6 Sc, and corners with 6 Tl. Through its 6 Te, Sc shares edges with 6 Tl, 3 La and 3 Sc, and corners with 6 Tl.", "The formation energy is relative to hcp Tl, double hcp La, hcp Sc (ferromagnetic in r²SCAN+rVV10, unlike the real metal; the moments lower that metal by about 40 meV per Sc atom) and trigonal Te.", "No moments survive from a start with parallel spins.", "The band gap is indirect, from the zone-boundary point k = (0, 0, 0.5) to the zone-boundary point k = (0.5, 0.5, −0.5). The least direct gap lies at the zone-boundary point k = (0, 0, 0.5). Here k is in the reciprocal axes of the conventional cell."], "on_the_method": {"known_error": "On compounds with a large volume per atom in our tests, it missed measured formation enthalpies by 0.06 eV per atom and volumes by 1.7% on average. Its competing phases and elements may have used any of our builds. Put on one zero, their energies agreed within 0.13 meV per atom in nine of ten, but about one magnetic run in fifty ended in another state."}}, "run_times": {"relaxation_and_ground_state": ["The learned potential PET-MAD, first guess at the structure, which DFT may not use (12 atoms): 11 s on 4 vCPUs (Intel Xeon).", "Our DFT code, r²SCAN+rVV10 single point, 2 runs (12 atoms): 9 s (32 k-points) and 27 s (3×3×3 k-mesh, spin-polarised) on 4 vCPUs (Intel Xeon).", "Our DFT code, r²SCAN+rVV10 single point (12 atoms, 128 k-points): 9 s on 16 vCPUs (Intel Xeon).", "Our DFT code, r²SCAN+rVV10 relaxation, 3 runs (12 atoms): from 7 s (48 k-points, 2 steps) to 11 s (3×3×3 k-mesh, 6 steps) on 16 vCPUs, summing to 25 s.", "Our DFT code, r²SCAN+rVV10 single point with band energies, 3 runs (12 atoms, 63 k-points): from 7 s (bands at 17 k-points) to 32 s (bands at 119 k-points) on 16 vCPUs (Intel Xeon), summing to 51 s.", "Our DFT code, r²SCAN+rVV10+SOC single point with band energies, 2 runs (12 atoms, 32 k-points): 13 s (bands at 11 k-points) and 24 s (with a search for the band edges over many further k-points) on 16 vCPUs (Intel Xeon).", "Together these used 36 vCPU-minutes."]}}